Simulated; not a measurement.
{"formula": "SnO", "space_group": "P2_12_12_1", "property": "relaxed structure and formation energy", "method": {"name": "r²SCAN", "program": "our DFT code", "known_error": "On oxides and halides in our tests, it missed measured formation enthalpies by 0.07 eV per atom and volumes by 1% on average. Its competing phases and elements may have used any of our builds. Put on one zero, their energies agreed within 0.13 meV per atom in nine of ten, but about one magnetic run in fifty ended in another state."}, "notes": ["A learned potential took the relaxation's first steps, and DFT finished it. No distortion of lower symmetry was looked for, except any that an order of spins or orbitals brings, so the crystal may be unstable against one.", "The values with spin–orbit coupling rest on a further run, with no atom moved. All the others leave it out. In our tests on six compounds, our DFT code and VASP differed by 0.01 eV per atom on average in the coupling's effect on the formation energy.", "The hull is built from a list of measured and predicted phases of these elements, in the same method. Most of those were relaxed by a learned potential and then loosely by DFT, which in a few left the potential's cell as it was.", "A label such as Sn1 counts that element's sites, in the structure's order.", "The formation energy is relative to grey Sn and O₂ molecules."], "values": {"formation_energy_eV_per_atom": -1.29, "energy_above_hull_meV_per_atom": 111, "cohesive_energy_eV_per_atom": 4.34, "band_gap_eV": 0.93, "gap_is_direct": true, "least_direct_gap_eV": 0.93, "density_g_per_cm3": 5.69, "volume_Å3_per_atom": 19.64, "magnetic_order": "none", "formation_energy_with_spin_orbit_eV_per_atom": -1.279, "band_gap_with_spin_orbit_eV": 0.92, "least_direct_gap_with_spin_orbit_eV": 0.92, "dimensions_of_bonding": 3, "is_polar": false, "nearest_neighbours_Å": {"Sn–O": 2.08}, "neighbours": {"Sn1": "3 O (1 at 2.09, 1 at 2.12 and 1 at 2.13 Å) [distorted SnO₃ trigonal pyramid]", "Sn2": "3 O (1 at 2.08, 1 at 2.13 and 1 at 2.14 Å) [distorted SnO₃ trigonal pyramid]", "O1": "3 Sn (1 at 2.08 and 2 at 2.13 Å)", "O2": "3 Sn (1 at 2.09, 1 at 2.12 and 1 at 2.14 Å)"}, "shortest_distances_of_other_pairs_Å": {"Sn–Sn": 3.25}, "lowest_mixture_of_other_formulas": [{"formula": "SnO2", "space_group": "P4_2/mnm", "share_of_atoms": 0.75, "formation_energy_eV_per_atom": -1.869, "structure_is_from": "the Materials Project"}, {"formula": "Sn", "share_of_atoms": 0.25}], "energy_above_that_mixture_meV_per_atom": 111}, "measured": ["Measured on SnO (P4/nmm): band gap 0.7 eV.", "Measured on SnO (P4/nmm): band gap 0.7 eV (indirect, approximate).", "Measured on SnO (P4/nmm): cohesive energy 837.1 kJ/mol (atomisation enthalpy at 298 K).", "Measured on SnO (P4/nmm): cohesive energy 833 kJ/mol (heats of formation).", "Measured on SnO (tetragonal, P4/nmm): density 6.45 g/cm³ (298 K).", "Measured on SnO (tP4, P4/nmm): density 6.45 g/cm³.", "Measured on SnO (P4/nmm): formation enthalpy -285.8 kJ/mol (298 K, Barin thermochemical tables).", "Measured on SnO (P4/nmm): formation enthalpy -280.7 kJ/mol (298 K).", "Measured on SnO (P4/nmm): smallest direct gap 2.5 eV.", "Measured on SnO (P4/nmm): smallest direct gap 2.27 eV.", "Measured on SnO (P4/nmm): volume 17.46 Å³/atom (diffraction).", "Measured on SnO (P4/nmm): volume 18.13 Å³/atom (296 K, diffraction)."], "structure": {"cell": {"a": 4.979, "b": 5.519, "c": 11.438}, "sites": [["Sn", "4a", 0.148, 0.0026, 0.4841], ["Sn", "4a", 0.2106, 0.6855, 0.7511], ["O", "4a", 0.0111, 0.0465, 0.3088], ["O", "4a", 0.1931, 0.6537, 0.9376]], "relaxed_in": "r²SCAN", "before_relaxation": {"source": "a calculated one from the Alexandria database", "space_group": "P2_12_12_1", "cell": {"a": 5.056, "b": 5.638, "c": 11.718}, "sites": [["Sn", "4a", 0.14, 0.0038, 0.4849], ["Sn", "4a", 0.2141, 0.6961, 0.7516], ["O", "4a", 0.0087, 0.0385, 0.3099], ["O", "4a", 0.1987, 0.6566, 0.9363]]}}, "notes_on_the_results": {"notes": ["Through its 3 O, each Sn shares an edge with 1 Sn, and corners with 4 Sn (Sn–O–Sn 118 to 142°).", "Another structure of this formula, a measured one (COD 1100021) in space group P4/nmm, lies 71 meV per atom below the crystal. That structure has a formation energy of −1.361 eV per atom and 17.9 Å³ per atom, and is listed with 4 atoms in its primitive cell. On its own mesh of k-points, that structure's gap is 0.5 eV in r²SCAN (a full calculation, which looks between those k-points, may find it up to 1 eV narrower, or closed).", "No moments survive from a start with parallel spins.", "The band gap is direct, at Γ.", "At its size, the gap in r²SCAN is typically 20 to 40% too narrow, by our tests, and can be under half the real one."]}, "run_times": {"relaxation_and_ground_state": ["The learned potential PET-MAD, first guess at the structure, which DFT may not use (16 atoms): 17 s on 4 vCPUs (AMD EPYC).", "Our DFT code, r²SCAN single point, 3 runs (16 atoms): from 14 s (48 k-points) to 30 s (144 k-points) on 4 vCPUs (AMD EPYC), summing to 71 s.", "Our DFT code, r²SCAN relaxation (16 atoms, 60 k-points, 5 steps): 15 s on 16 vCPUs (AMD EPYC).", "Our DFT code, r²SCAN single point with band energies (16 atoms, 80 k-points, bands at 99 k-points): 20 s on 16 vCPUs (AMD EPYC).", "Our DFT code, r²SCAN single point with band energies (16 atoms, 80 k-points, bands at 4 k-points): 22 s on 4 vCPUs (AMD EPYC).", "Our DFT code, r²SCAN+SOC single point with band energies (16 atoms, 48 k-points, bands at 12 k-points): 25 s on 16 vCPUs (AMD EPYC).", "Together these used 23 vCPU-minutes."]}}